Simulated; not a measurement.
{"material": "amorphous SiO₂/largely crystalline HfO₂ with an oxide layer of 75% Tb and 25% Mg", "family": "dipole layers between amorphous silica and largely crystalline hafnia", "design": {"dopant": "Tb", "codopant": "Mg", "share": 25}, "added_cations_1e14_per_cm2": {"Mg": 1.81, "Tb": 5.44}, "method": "Learned potentials made this structure. NEP89 quenched the two films, and PET-MAD relaxed them, and then, with every mass set to 25 u, melted the middle of the stack at 5000 K, held it at 3200 K for 4.5 ps, cooled it to 1400 K in 9 ps and then to 100 K, and relaxed it. r²SCAN in our DFT code at 500 eV (PAW, Γ point, dipole correction) then relaxed it for up to 12 steps, towards 0.12 eV/Å. Atoms tagged 0 stayed where the potentials put them, and those tagged 2 moved as one body. The undoped stacks' and crystalline oxides' values were calculated beforehand in our DFT code, with the same PAW files. A threshold shift is the vacuum step of a blank, which is the same stack with a layer of HfO₂, less this stack's. The learned potential is poor for open 4f shells, so it melted Y in place of Tb, and only the DFT relaxation tells the two apart. There Tb is trivalent, with its 4f electrons held in the core, so their levels are left out of the gap.", "check_against_measurements": "This method missed its check: for six elements, differences between mean shifts were 0.32 V off, where 0.25 was allowed and predicting no change gives 0.44. That supports a large change's direction, and not its size. The other quantities are unchecked. No measured shift was compared for Tb.", "limits": "There is no silicon channel, gate metal or fixed charge, and the layer was put at the interface by hand. The potentials have no explicit long-range electrostatics. PET-MAD's energies favour large dipoles more than r²SCAN's do, so it probably exaggerates differences between layers. The slab's free faces can set its gap. The melt's height is fixed by an assumed volume for each oxide, which the added thickness mostly repeats.", "note": "This is one small glass. Its step scatters from glass to glass by 0.6 to 1.2 V, depending on the layer, so only the mean of many is a prediction. A state's shares are as our DFT code divides it among the atoms, and another division would give other shares.", "caution": "Some of these results are doubtful; see the notes after them.", "zero_of_the_shifts": "The blank only adds HfO₂ to HfO₂, which should shift nothing, yet its vacuum step lies 0.26 ± 0.05 V from that of the stack with no layer, for an unknown cause. So the zero of these shifts is unsure by about that much, and those from the blank were mostly more negative than the measured ones.", "threshold_shift_of_all_cells_V": {"mean": -0.389, "standard_error": 0.071, "cells": 128, "mean_from_the_stack_with_no_layer": -0.124}, "r2SCAN": {"vacuum_step_hafnia_less_silica_eV": -1.584, "slab_gap_eV": 3.613, "highest_filled_state_shares": {"O": 0.93, "Si": 0.02, "Hf": 0.02, "Tb": 0.02, "Mg": 0.01}, "lowest_empty_state_shares": {"O": 0.4, "Si": 0.0, "Hf": 0.59, "Tb": 0.01, "Mg": 0.0}, "threshold_shift_V": 0.17, "largest_force_left_eV_per_angstrom": 0.738, "dopants": {"Mg": {"effective_coordination_number": 4.28, "oxygen_bond_angstrom": 2.03, "share_of_its_oxygens_on_Si": 0.4, "share_of_its_oxygens_on_Hf": 0.5}, "Tb": {"effective_coordination_number": 5.82, "oxygen_bond_angstrom": 2.309, "share_of_its_oxygens_on_Si": 0.36, "share_of_its_oxygens_on_Hf": 0.71}}, "Si_O_Si_bridges": 42, "oxygens_on_one_Si": 12, "O_O_bonds": 0}, "structure_from_the_learned_potentials": {"cell_angstrom": [10.5, 10.5, 29.0], "elements": "O O O O O Si Si O Si Si Si O Si Si O O O Si O Si Si O O Si Si Si O O O O O Si O O O O O O O O Si O O O Si O O O O O O O O Si O O O Si Si O Si Si Si O Si O Si O O O O O Hf O O O Hf O Hf O O O O O O O Hf O O O Hf Hf O O O O Hf O O O O O O Hf Hf O Hf O Hf O O Hf O O Hf Hf O O Hf O Hf O Hf O Hf O Hf O O Hf O Hf O O Hf O O O O O O O Hf Hf O O Tb Tb O O O Tb O O Tb O Mg O O O Tb Tb Mg", "tags": "1010110000001111001011010011000100110011101000010101110010110100101101102112222212121122122122212121111111122221112221122112111222121212212112111111111111111111111", "positions_angstrom": [[10.364, 7.496, 10.903], [6.463, 9.793, 5.308], [7.691, 5.758, 12.857], [7.145, 3.904, 5.688], [5.251, 5.196, 12.108], [9.396, 0.801, 9.11], [5.062, 9.721, 6.146], [4.737, 3.018, 6.232], [2.286, 0.317, 6.225], [1.471, 7.931, 7.494], [6.609, 5.971, 8.581], [3.157, 4.156, 7.962], [0.719, 5.691, 14.147], [0.326, 5.921, 10.968], [1.389, 8.274, 9.062], [5.656, 0.184, 16.083], [5.326, 6.929, 8.206], [5.747, 4.28, 6.423], [9.892, 0.498, 17.94], [3.699, 2.698, 7.421], [0.624, 8.846, 10.352], [5.08, 2.714, 11.138], [3.79, 0.089, 5.589], [5.125, 3.598, 12.523], [8.681, 3.822, 6.256], [6.807, 9.943, 8.575], [10.113, 10.076, 9.943], [4.394, 9.444, 11.959], [4.597, 8.189, 6.036], [6.177, 4.528, 7.974], [0.676, 4.201, 8.6], [3.909, 2.17, 10.19], [8.748, 3.639, 7.876], [8.982, 10.395, 5.368], [1.478, 4.359, 14.66], [6.86, 5.936, 10.172], [1.889, 9.407, 6.937], [8.011, 6.479, 7.86], [9.731, 2.246, 9.827], [7.771, 0.671, 9.084], [2.132, 4.381, 9.238], [4.516, 2.015, 8.64], [6.464, 8.162, 16.678], [9.978, 0.842, 7.585], [9.97, 1.032, 5.969], [5.452, 10.163, 7.685], [8.366, 7.775, 5.545], [2.641, 3.219, 10.239], [2.732, 6.909, 7.242], [1.679, 9.329, 11.506], [0.962, 0.732, 5.361], [2.52, 0.3, 13.468], [3.183, 0.859, 10.808], [2.987, 10.24, 11.974], [9.45, 2.54, 5.609], [2.49, 1.681, 7.099], [6.28, 7.739, 12.013], [7.912, 9.303, 5.886], [5.991, 9.273, 11.529], [6.258, 9.205, 9.897], [9.066, 6.73, 6.6], [6.533, 6.157, 11.775], [4.341, 6.862, 6.897], [4.889, 5.607, 5.992], [5.918, 9.178, 15.46], [9.337, 5.275, 5.918], [9.748, 3.752, 9.178], [6.883, 10.455, 12.126], [0.046, 7.358, 6.93], [1.778, 5.684, 10.18], [9.654, 4.906, 10.36], [7.828, 9.237, 7.52], [9.578, 9.324, 22.152], [4.096, 7.732, 17.895], [1.632, 4.173, 17.948], [0.19, 0.574, 21.873], [6.909, 7.573, 23.244], [5.758, 2.324, 23.683], [4.318, 2.322, 22.163], [2.95, 9.315, 23.625], [1.3, 1.875, 16.028], [0.505, 5.824, 23.689], [0.578, 5.581, 12.52], [5.758, 5.827, 23.683], [1.569, 5.897, 19.886], [7.594, 2.468, 15.536], [6.91, 4.074, 23.249], [2.948, 5.818, 23.637], [1.659, 9.318, 19.147], [0.191, 4.072, 21.876], [9.575, 2.324, 22.155], [2.821, 7.596, 19.46], [2.912, 0.572, 21.678], [5.438, 4.072, 21.867], [2.949, 2.314, 23.642], [4.066, 9.309, 20.074], [9.576, 5.824, 22.151], [3.719, 0.484, 17.914], [0.506, 2.321, 23.692], [9.425, 5.744, 20.011], [1.386, 2.005, 19.3], [4.36, 8.762, 15.157], [9.876, 8.805, 15.73], [0.351, 2.425, 17.689], [0.278, 9.101, 17.476], [3.911, 2.394, 20.033], [0.3, 5.734, 18.389], [5.439, 7.57, 21.857], [4.321, 5.82, 22.162], [2.915, 7.56, 21.677], [8.197, 2.327, 23.621], [8.267, 7.608, 19.591], [7.157, 5.515, 15.738], [4.395, 2.672, 16.193], [1.658, 7.569, 23.262], [1.656, 4.069, 23.268], [8.166, 4.074, 21.664], [1.86, 9.447, 16.167], [2.858, 4.1, 19.623], [8.165, 0.578, 21.663], [6.906, 0.574, 23.246], [7.099, 9.192, 19.523], [8.416, 0.435, 19.478], [8.197, 9.324, 23.613], [2.955, 7.512, 16.02], [8.98, 2.359, 19.944], [6.205, 2.2, 16.859], [2.913, 4.061, 21.684], [0.507, 9.321, 23.69], [4.322, 9.32, 22.155], [7.157, 9.209, 14.462], [1.658, 0.57, 23.264], [6.544, 3.199, 13.251], [0.194, 7.574, 21.868], [8.056, 4.188, 19.402], [5.758, 9.324, 23.676], [8.198, 5.828, 23.616], [4.084, 5.66, 19.818], [8.168, 7.572, 21.661], [9.537, 9.286, 20.047], [9.358, 3.018, 13.564], [5.436, 0.574, 21.861], [7.972, 4.276, 14.251], [2.742, 0.552, 19.59], [7.056, 6.091, 19.122], [3.912, 5.778, 16.022], [0.827, 2.255, 13.799], [8.292, 7.416, 15.261], [9.701, 5.735, 14.773], [6.845, 0.968, 18.369], [6.538, 3.759, 18.147], [8.023, 0.997, 13.629], [10.113, 0.437, 13.74], [9.519, 7.432, 17.974], [5.726, 5.901, 17.331], [9.529, 4.079, 17.953], [3.406, 4.091, 15.148], [3.831, 3.324, 13.424], [1.558, 7.195, 17.608], [1.544, 7.071, 14.575], [5.417, 9.597, 18.289], [3.339, 0.671, 15.745], [0.716, 9.477, 14.405]]}, "structure_after_r2SCAN": {"cell_angstrom": [10.5, 10.5, 29.0], "elements": "O O O O O Si Si O Si Si Si O Si Si O O O Si O Si Si O O Si Si Si O O O O O Si O O O O O O O O Si O O O Si O O O O O O O O Si O O O Si Si O Si Si Si O Si O Si O O O O O Hf O O O Hf O Hf O O O O O O O Hf O O O Hf Hf O O O O Hf O O O O O O Hf Hf O Hf O Hf O O Hf O O Hf Hf O O Hf O Hf O Hf O Hf O Hf O O Hf O Hf O O Hf O O O O O O O Hf Hf O O Tb Tb O O O Tb O O Tb O Mg O O O Tb Tb Mg", "tags": "1010110000001111001011010011000100110011101000010101110010110100101101102112222212121122122122212121111111122221112221122112111222121212212112111111111111111111111", "positions_angstrom": [[10.19, 7.499, 10.739], [6.463, 9.793, 5.308], [7.898, 5.718, 12.742], [7.145, 3.904, 5.688], [5.435, 4.902, 12.251], [9.345, 0.829, 9.076], [5.062, 9.721, 6.146], [4.737, 3.018, 6.232], [2.286, 0.317, 6.225], [1.471, 7.931, 7.494], [6.609, 5.971, 8.581], [3.157, 4.156, 7.962], [1.157, 5.555, 13.805], [0.255, 5.962, 10.786], [1.362, 8.312, 9.04], [6.374, 0.215, 15.193], [5.326, 6.929, 8.206], [5.747, 4.28, 6.423], [10.563, 0.296, 17.196], [3.699, 2.698, 7.421], [0.481, 8.833, 10.261], [5.095, 2.527, 11.115], [3.79, 0.089, 5.589], [5.437, 3.263, 12.54], [8.681, 3.822, 6.256], [6.807, 9.943, 8.575], [10.0, 10.078, 9.904], [4.23, 9.099, 11.322], [4.597, 8.189, 6.036], [6.177, 4.528, 7.974], [0.676, 4.201, 8.6], [3.889, 2.157, 10.148], [8.748, 3.639, 7.876], [8.982, 10.395, 5.368], [1.988, 4.186, 13.982], [6.818, 5.832, 10.17], [1.889, 9.407, 6.937], [8.011, 6.479, 7.86], [9.731, 2.244, 9.816], [7.718, 0.724, 9.056], [2.135, 4.413, 9.22], [4.516, 2.015, 8.64], [7.013, 8.117, 15.939], [9.978, 0.842, 7.585], [9.97, 1.032, 5.969], [5.452, 10.163, 7.685], [8.366, 7.775, 5.545], [2.682, 3.295, 10.286], [2.732, 6.909, 7.242], [1.552, 9.258, 11.423], [0.962, 0.732, 5.361], [2.763, 0.159, 13.071], [3.053, 0.82, 10.546], [2.992, 10.07, 11.578], [9.45, 2.54, 5.609], [2.49, 1.681, 7.099], [6.164, 7.554, 11.994], [7.912, 9.303, 5.886], [5.889, 9.065, 11.411], [6.458, 9.06, 9.863], [9.066, 6.73, 6.6], [6.595, 5.998, 11.796], [4.341, 6.862, 6.897], [4.889, 5.607, 5.992], [6.557, 9.133, 14.679], [9.337, 5.275, 5.918], [9.74, 3.743, 9.151], [6.44, 10.339, 12.203], [0.046, 7.358, 6.93], [1.744, 5.775, 10.037], [9.576, 4.94, 10.248], [7.828, 9.237, 7.52], [10.312, 9.03, 21.343], [4.706, 7.497, 17.183], [2.308, 3.975, 17.01], [0.925, 0.28, 21.064], [7.643, 7.279, 22.434], [6.492, 2.03, 22.873], [5.053, 2.028, 21.354], [3.684, 9.021, 22.816], [1.912, 1.76, 15.337], [1.24, 5.53, 22.879], [0.545, 5.609, 12.292], [6.493, 5.533, 22.873], [2.271, 5.583, 19.008], [8.071, 2.368, 15.18], [7.644, 3.78, 22.439], [3.683, 5.524, 22.827], [2.344, 9.125, 18.435], [0.925, 3.778, 21.067], [10.309, 2.03, 21.346], [3.418, 7.365, 18.686], [3.647, 0.278, 20.868], [6.172, 3.778, 21.057], [3.684, 2.02, 22.832], [4.746, 9.046, 19.301], [10.311, 5.53, 21.342], [4.475, 0.257, 17.124], [1.24, 2.027, 22.883], [10.168, 5.522, 19.208], [2.185, 1.87, 18.508], [4.979, 8.754, 14.43], [10.473, 8.681, 15.064], [0.945, 2.196, 16.998], [0.928, 8.884, 16.758], [4.667, 2.086, 19.262], [0.953, 5.501, 17.509], [6.174, 7.276, 21.048], [5.055, 5.526, 21.353], [3.65, 7.266, 20.868], [8.931, 2.034, 22.811], [8.934, 7.329, 18.795], [7.708, 5.305, 15.481], [4.844, 2.849, 16.316], [2.392, 7.275, 22.453], [2.39, 3.775, 22.459], [8.9, 3.78, 20.854], [2.477, 9.356, 15.513], [3.552, 3.738, 18.731], [8.9, 0.284, 20.854], [7.641, 0.28, 22.437], [7.801, 8.927, 18.808], [9.112, 0.16, 18.726], [8.931, 9.03, 22.804], [3.61, 7.427, 15.284], [9.774, 2.079, 19.16], [6.661, 2.009, 16.492], [3.648, 3.768, 20.875], [1.241, 9.028, 22.88], [5.057, 9.026, 21.345], [7.924, 9.056, 13.836], [2.392, 0.276, 22.455], [6.985, 2.93, 12.921], [0.928, 7.28, 21.059], [8.786, 3.956, 18.708], [6.492, 9.03, 22.867], [8.932, 5.534, 22.806], [4.804, 5.301, 18.948], [8.902, 7.278, 20.852], [10.264, 8.999, 19.221], [9.78, 3.021, 13.175], [6.17, 0.28, 21.052], [8.383, 4.1, 13.985], [3.475, 0.311, 18.795], [7.712, 5.826, 18.485], [4.426, 5.648, 15.346], [1.214, 2.17, 13.163], [8.843, 7.231, 14.864], [10.303, 5.498, 14.742], [7.452, 0.693, 17.77], [7.16, 3.468, 17.746], [8.232, 0.85, 13.331], [10.378, 0.436, 13.222], [10.084, 7.174, 17.125], [6.095, 5.485, 16.894], [10.183, 3.827, 17.201], [3.583, 3.883, 15.117], [4.377, 2.665, 13.637], [2.166, 7.059, 16.879], [2.098, 6.872, 14.051], [6.101, 9.308, 17.561], [3.959, 0.683, 14.961], [1.123, 9.536, 13.762]]}, "notes_on_the_results": {"known_limit": "Where our DFT code holds a lanthanide's 4f shell in the core, it uses pslibrary's PAW files with an added f projector. That projector was set by agreement with VASP, so a repeat in VASP isn't wholly independent. "}, "run_times": ["melt and quench of 2 cells with the learned potential PET-MAD, 64 runs (163 atoms): 2,876 to 5,284 s each on 4 vCPUs (AMD EPYC, Intel Xeon).", "r²SCAN relaxation in our DFT code, 128 runs (163 atoms): 132 to 1,214 s each on 16 vCPUs (AMD EPYC, Intel Xeon).", "HSE06 single point in our DFT code, 4 runs (163 atoms): 536 to 1,090 s each on 16 vCPUs (AMD EPYC, Intel Xeon)."]}